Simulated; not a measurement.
{"material": "amorphous Si₀.₉Zr₀.₁O₂ on monolayer WS₂", "family": "amorphous insulators on monolayer channels", "design": {"channel": "WS2", "host": "Si", "guest": "Zr", "share": 0.1, "nitrogen": 0}, "what": "one periodic stack of amorphous Si₀.₉Zr₀.₁O₂ and monolayer WS₂, with two interfaces", "formula": "W12Zr4H8O86S24Si37", "method": "A stack is periodic, with one perfect trigonal prismatic sheet of 12 formula units between the two faces of a film of the insulator. The film was melted and quenched alone by the learned potential PET-MAD, with every mass set to 25 u, and four hydrogens on each face, which extra anions balance (two H₂O in an oxide). Restraints kept it within 21 Å, the anions apart, and each hydrogen on an anion near its face. That potential, with D3's dispersion, laid the sheet on the film and set the stack's height. Then r²SCAN+rVV10 relaxed its atoms for up to about eight steps at Γ, and r²SCAN at one other k-point lined up the sheet and the film's middle by the potentials at their atoms. The insulator's edges are medians over 6 cells of the glass alone, which PET-MAD quenched and r²SCAN relaxed. They are from PBE0 with 1/ε∞ of exact exchange, in one snapshot of PET-MAD's zero-point and 300 K vibrations. The sheet is cut from the 2H crystal, as r²SCAN+rVV10 relaxes that. Its edges are the free sheet's in HSE06, each moved as spin–orbit coupling moves r²SCAN's. The code is our DFT code, but for the crystal, the spin–orbit shifts and the glass's ε∞, which are VASP's.", "check_against_measurements": {"summary": "This method failed its check, against 20 barriers for holes by photoemission on MoS₂ and WS₂ of one or more layers. A change of insulator was 1.31 eV off (root mean square), where 0.5 was allowed and predicting no change gives 1.28. The values were 1.0 eV off, and the worst, one each of TiO₂ and ZnO, 2.5 eV. Three changes of channel on silica were 0.95 eV off, against 0.57. Six conduction edges by internal photoemission were from 0.4 eV too low to 1.4 eV too high. These figures are from before hydrogen was tethered to the anions in the melt. The channel's gap, which the barrier for electrons subtracts, is unchecked, as are the density, the permittivity and the bonds.", "properties": {}}, "caveats": ["The barriers rest on the dipoles of the film's faces, which the potential and the assumed amount of hydrogen set, and the standard errors leave that out. The potential feels no long-range field, and nothing keeps a film unpolarised. So a stack's barriers are for the film's middle, between faces whose own can differ by 2 eV. An insulator that is grown on a sheet may meet it quite differently, and its screening of the sheet's gap isn't included.", "A stack has a gap if r²SCAN gives it over 0.3 eV at its one k-point. The others are averaged in, and the mean is unsound if they are the majority.", "By our own rule, a cell is partly crystallised if its cations' strongest Bragg peak is over half a perfect crystal's. Glassy ones have 0.15 to 0.4 of it, and some lie between.", "The hybrid's gaps of these glasses can miss those of real films by about 2 eV either way. Silica's is 9.9 eV against a measured 8.9 (Afanas'ev and Stesmans, 2000).", "The quick quench leaves defects in some films, such as molecules of water, or silicon with under four anions."], "against_photoemission": "This very pair wasn't compared. In the check's SiO₂ on monolayer WS₂, the barrier for holes is 0.97 eV above one group's measured value. In the check's SiO₂ on multilayer WS₂, the insulator's conduction edge over the channel's valence edge is 0.59 eV above one group's measured value, and the barrier for holes is 0.85 eV above one group's measured value. This design may miss by another amount.", "this_stack": {"electron_barrier_ev": 2.642, "hole_barrier_ev": 4.657, "r2scan_gap_at_one_k_point_ev": 2.452}, "mean_of_all_stacks": {"electron_barrier_ev": 2.799, "hole_barrier_ev": 4.501, "percent_with_a_gap": 100.0}, "partly_crystallised": false, "strongest_bragg_peak_of_the_cations": 0.294, "closest_pair_across_without_hydrogen": {"atoms": "S–O", "angstrom": 2.95}, "hydrogens_on_no_anion": 0, "oxygens_with_two_or_more_hydrogens": 1, "silicons_with_under_four_anions": 0, "quench_ps": 13.8, "structure_from_learned_potential": {"lattice_angstrom": [[10.97, 0.0, 0.0], [-5.485, 9.5, 0.0], [0.0, 0.0, 27.512]], "sites_fractional": [["W", 0.1718, 0.6525, 0.0586], ["S", 0.8388, 0.3201, 0.0024], ["S", 0.8389, 0.3206, 0.1159], ["W", 0.3383, 0.986, 0.059], ["S", 0.005, 0.653, 0.0021], ["S", 0.0064, 0.654, 0.1156], ["W", 0.1711, 0.1517, 0.0596], ["S", 0.8383, 0.8196, 0.0023], ["S", 0.8381, 0.8192, 0.1157], ["W", 0.3384, 0.486, 0.0586], ["S", 0.0053, 0.1523, 0.0031], ["S", 0.0043, 0.1533, 0.1161], ["W", 0.5049, 0.8192, 0.0579], ["S", 0.1715, 0.4856, 0.002], ["S", 0.1733, 0.4873, 0.1153], ["W", 0.5052, 0.3193, 0.0596], ["S", 0.172, 0.9862, 0.0022], ["S", 0.1712, 0.9855, 0.1156], ["W", 0.6711, 0.6527, 0.0589], ["S", 0.338, 0.3174, 0.0035], ["S", 0.3377, 0.3197, 0.1159], ["W", 0.838, 0.9859, 0.0593], ["S", 0.5047, 0.6514, 0.0015], ["S", 0.5046, 0.6539, 0.1149], ["W", 0.6718, 0.1536, 0.0592], ["S", 0.3375, 0.8196, 0.0016], ["S", 0.3391, 0.8188, 0.1148], ["W", 0.8386, 0.4866, 0.059], ["S", 0.5051, 0.1537, 0.0026], ["S", 0.5041, 0.1522, 0.1161], ["W", 0.0052, 0.8197, 0.059], ["S", 0.6707, 0.4854, 0.0023], ["S", 0.6724, 0.4875, 0.1157], ["W", 0.0052, 0.3202, 0.0591], ["S", 0.6727, 0.9878, 0.0021], ["S", 0.6706, 0.9855, 0.1154], ["O", 0.3974, 0.64, 0.7478], ["O", 0.3813, 0.2089, 0.7782], ["O", 0.4027, 0.9528, 0.6764], ["O", 0.1953, 0.0847, 0.2384], ["O", 0.7118, 0.9208, 0.281], ["O", 0.1215, 0.7507, 0.3848], ["O", 0.5418, 0.6553, 0.5798], ["Si", 0.5118, 0.6477, 0.7107], ["Si", 0.9312, 0.2435, 0.8734], ["O", 0.0615, 0.5423, 0.7782], ["O", 0.5215, 0.6256, 0.4189], ["O", 0.2556, 0.8971, 0.2064], ["O", 0.5615, 0.0025, 0.5946], ["O", 0.0099, 0.9019, 0.4138], ["Si", 0.6106, 0.2372, 0.4887], ["O", 0.2943, 0.8221, 0.7585], ["Si", 0.7082, 0.5359, 0.7168], ["Si", 0.2461, 0.1036, 0.8091], ["O", 0.5749, 0.8618, 0.4575], ["O", 0.8837, 0.8761, 0.7241], ["O", 0.857, 0.3818, 0.3806], ["Si", 0.2588, 0.8367, 0.7019], ["O", 0.6203, 0.8387, 0.3591], ["O", 0.5129, 0.6354, 0.2885], ["Si", 0.432, 0.5111, 0.6087], ["O", 0.99, 0.657, 0.6171], ["O", 0.6694, 0.4472, 0.3688], ["O", 0.606, 0.5913, 0.737], ["O", 0.931, 0.4714, 0.6907], ["Si", 0.4591, 0.4891, 0.4534], ["Si", 0.9834, 0.0202, 0.6347], ["Si", 0.5342, 0.0706, 0.6437], ["O", 0.2242, 0.9048, 0.3007], ["Si", 0.6962, 0.0814, 0.5581], ["Si", 0.5666, 0.5376, 0.262], ["Si", 0.5607, 0.3226, 0.3332], ["O", 0.2146, 0.1866, 0.8512], ["O", 0.0001, 0.8166, 0.2451], ["O", 0.92, 0.3261, 0.2936], ["Si", 0.4563, 0.2602, 0.5834], ["O", 0.641, 0.3434, 0.84], ["Si", 0.1866, 0.2515, 0.5663], ["Si", 0.184, 0.2469, 0.4579], ["O", 0.848, 0.0272, 0.659], ["O", 0.1005, 0.0628, 0.6768], ["O", 0.3523, 0.7859, 0.8409], ["Si", 0.8617, 0.6901, 0.6169], ["Si", 0.7201, 0.8977, 0.486], ["O", 0.2906, 0.1866, 0.5689], ["Zr", 0.8927, 0.2642, 0.6524], ["O", 0.9105, 0.553, 0.2748], ["O", 0.1235, 0.8593, 0.7071], ["O", 0.654, 0.2589, 0.3109], ["O", 0.2602, 0.1536, 0.4473], ["O", 0.2764, 0.4151, 0.584], ["O", 0.4921, 0.1423, 0.4481], ["Si", 0.4093, 0.2084, 0.4207], ["Zr", 0.5788, 0.2488, 0.7785], ["O", 0.1968, 0.6868, 0.674], ["O", 0.3699, 0.7457, 0.3901], ["O", 0.1082, 0.0299, 0.7743], ["O", 0.0493, 0.445, 0.6211], ["O", 0.6687, 0.1387, 0.5075], ["O", 0.9088, 0.9997, 0.3515], ["O", 0.624, 0.3678, 0.7168], ["Si", 0.7638, 0.9852, 0.3354], ["O", 0.2887, 0.4152, 0.453], ["Si", 0.9802, 0.7553, 0.3884], ["O", 0.9453, 0.2044, 0.8173], ["O", 0.5116, 0.3931, 0.292], ["O", 0.7691, 0.6183, 0.6651], ["Si", 0.6441, 0.6391, 0.5401], ["O", 0.7292, 0.3777, 0.4615], ["Si", 0.0114, 0.4844, 0.2705], ["O", 0.8142, 0.3083, 0.7667], ["Si", 0.9156, 0.479, 0.7506], ["O", 0.8389, 0.5721, 0.7555], ["O", 0.4917, 0.3749, 0.4313], ["O", 0.8343, 0.3016, 0.8867], ["O", 0.755, 0.1188, 0.3516], ["Si", 0.5126, 0.766, 0.4096], ["O", 0.2689, 0.9773, 0.8308], ["O", 0.8742, 0.622, 0.4221], ["Zr", 0.2553, 0.7607, 0.3346], ["O", 0.0474, 0.4695, 0.2144], ["O", 0.0656, 0.1831, 0.416], ["O", 0.048, 0.1565, 0.5998], ["Si", 0.9608, 0.0164, 0.4079], ["O", 0.4229, 0.1999, 0.3621], ["Si", 0.5538, 0.7944, 0.2973], ["O", 0.6822, 0.1599, 0.6723], ["Zr", 0.2627, 0.6154, 0.7972], ["O", 0.4255, 0.557, 0.6636], ["O", 0.8511, 0.0672, 0.9021], ["O", 0.8237, 0.2081, 0.5855], ["O", 0.121, 0.2253, 0.5121], ["Si", 0.7764, 0.9341, 0.7099], ["Si", 0.8836, 0.2001, 0.7638], ["Si", 0.8902, 0.6887, 0.2792], ["O", 0.7273, 0.7596, 0.5], ["O", 0.5259, 0.5124, 0.5069], ["O", 0.7648, 0.6238, 0.5688], ["Si", 0.3677, 0.9173, 0.8091], ["O", 0.9044, 0.738, 0.3354], ["O", 0.4345, 0.8302, 0.2897], ["O", 0.086, 0.2984, 0.8978], ["O", 0.986, 0.2593, 0.718], ["Si", 0.7818, 0.4573, 0.4098], ["O", 0.4756, 0.1706, 0.6248], ["O", 0.7714, 0.0352, 0.7518], ["O", 0.5003, 0.4964, 0.208], ["O", 0.9275, 0.8623, 0.6147], ["Si", 0.7985, 0.2766, 0.3341], ["Si", 0.0503, 0.5732, 0.6483], ["Si", 0.2316, 0.3359, 0.8686], ["O", 0.739, 0.9696, 0.5381], ["O", 0.5466, 0.2762, 0.5351], ["O", 0.5032, 0.4121, 0.6071], ["O", 0.1536, 0.5806, 0.2996], ["Si", 0.1704, 0.9273, 0.2492], ["O", 0.6219, 0.8111, 0.696], ["O", 0.2497, 0.4471, 0.8273], ["O", 0.5189, 0.0457, 0.7946], ["O", 0.8365, 0.9837, 0.4454], ["Si", 0.0567, 0.9558, 0.7227], ["O", 0.3651, 0.4114, 0.9054], ["O", 0.7343, 0.6364, 0.2583], ["H", 0.9685, 0.4105, 0.1938], ["H", 0.1282, 0.1049, 0.2533], ["H", 0.3219, 0.8721, 0.2193], ["H", 0.4229, 0.4021, 0.2035], ["H", 0.7136, 0.3363, 0.8595], ["H", 0.4418, 0.3951, 0.8984], ["H", 0.7637, 0.0447, 0.9191], ["H", 0.9152, 0.0706, 0.9278]]}, "structure_after_r2scan": {"lattice_angstrom": [[10.97, 0.0, 0.0], [-5.485, 9.5, 0.0], [0.0, 0.0, 27.512]], "sites_fractional": [["W", 0.1905, 0.6343, 0.0588], ["S", 0.8573, 0.301, 0.0021], ["S", 0.8583, 0.302, 0.1161], ["W", 0.3569, 0.9675, 0.0591], ["S", 0.0238, 0.6343, 0.0016], ["S", 0.0242, 0.635, 0.1159], ["W", 0.1904, 0.1334, 0.0589], ["S", 0.857, 0.8009, 0.0017], ["S", 0.8568, 0.8006, 0.116], ["W", 0.3576, 0.4677, 0.0585], ["S", 0.0237, 0.1337, 0.002], ["S", 0.0237, 0.134, 0.1159], ["W", 0.523, 0.8005, 0.0583], ["S", 0.191, 0.468, 0.0017], ["S", 0.1918, 0.4679, 0.1156], ["W", 0.5246, 0.3007, 0.0595], ["S", 0.1908, 0.9675, 0.0017], ["S", 0.1899, 0.9676, 0.1157], ["W", 0.6903, 0.6343, 0.0587], ["S", 0.3581, 0.2995, 0.0027], ["S", 0.3567, 0.3006, 0.116], ["W", 0.8568, 0.9671, 0.059], ["S", 0.5237, 0.6338, 0.0013], ["S", 0.5238, 0.6357, 0.1152], ["W", 0.6905, 0.1348, 0.0593], ["S", 0.3562, 0.801, 0.0016], ["S", 0.3575, 0.8004, 0.1157], ["W", 0.8577, 0.4682, 0.0588], ["S", 0.5242, 0.1346, 0.0022], ["S", 0.5234, 0.1336, 0.1165], ["W", 0.0238, 0.801, 0.0587], ["S", 0.6902, 0.467, 0.0019], ["S", 0.6918, 0.4686, 0.116], ["W", 0.0243, 0.3013, 0.0588], ["S", 0.69, 0.9684, 0.0021], ["S", 0.6896, 0.9665, 0.1158], ["O", 0.3895, 0.6511, 0.7464], ["O", 0.375, 0.2158, 0.7755], ["O", 0.3946, 0.9619, 0.677], ["O", 0.213, 0.081, 0.2318], ["O", 0.695, 0.9175, 0.2801], ["O", 0.1411, 0.7843, 0.3957], ["O", 0.5368, 0.6625, 0.5792], ["Si", 0.5047, 0.6564, 0.71], ["Si", 0.9274, 0.2562, 0.8713], ["O", 0.0552, 0.5522, 0.7777], ["O", 0.5215, 0.6224, 0.4175], ["O", 0.2389, 0.8634, 0.211], ["O", 0.5539, 0.004, 0.5966], ["O", 0.9873, 0.8959, 0.4179], ["Si", 0.6043, 0.2356, 0.4891], ["O", 0.2856, 0.8312, 0.7585], ["Si", 0.701, 0.5456, 0.7162], ["Si", 0.2416, 0.1153, 0.8082], ["O", 0.5608, 0.8539, 0.4573], ["O", 0.877, 0.8854, 0.7238], ["O", 0.8534, 0.3793, 0.3793], ["Si", 0.2503, 0.8446, 0.702], ["O", 0.6079, 0.8357, 0.3586], ["O", 0.4925, 0.6337, 0.2845], ["Si", 0.4266, 0.518, 0.6081], ["O", 0.9834, 0.6658, 0.6171], ["O", 0.6674, 0.4497, 0.3719], ["O", 0.5982, 0.5999, 0.7368], ["O", 0.9244, 0.4815, 0.6904], ["Si", 0.4545, 0.4877, 0.453], ["Si", 0.9778, 0.0287, 0.6342], ["Si", 0.5266, 0.0772, 0.6441], ["O", 0.2206, 0.9141, 0.304], ["Si", 0.6873, 0.0788, 0.5594], ["Si", 0.5657, 0.5443, 0.265], ["Si", 0.5566, 0.328, 0.3355], ["O", 0.2141, 0.2012, 0.8502], ["O", 0.9969, 0.8238, 0.2486], ["O", 0.9092, 0.3275, 0.2908], ["Si", 0.4523, 0.2678, 0.5822], ["O", 0.6372, 0.3548, 0.836], ["Si", 0.1822, 0.2587, 0.5648], ["Si", 0.1761, 0.2473, 0.4561], ["O", 0.8421, 0.0357, 0.6582], ["O", 0.0936, 0.0721, 0.6767], ["O", 0.3464, 0.796, 0.8404], ["Si", 0.8553, 0.6989, 0.6166], ["Si", 0.7082, 0.8975, 0.4857], ["O", 0.2875, 0.1953, 0.5666], ["Zr", 0.8844, 0.2719, 0.6522], ["O", 0.8947, 0.5507, 0.2679], ["O", 0.1153, 0.8676, 0.707], ["O", 0.646, 0.2625, 0.3115], ["O", 0.2512, 0.1526, 0.447], ["O", 0.2706, 0.4218, 0.5832], ["O", 0.4827, 0.1377, 0.4498], ["Si", 0.4024, 0.2062, 0.4223], ["Zr", 0.5726, 0.2557, 0.7757], ["O", 0.1898, 0.695, 0.6739], ["O", 0.3573, 0.7283, 0.3897], ["O", 0.1016, 0.04, 0.7742], ["O", 0.0399, 0.4524, 0.6205], ["O", 0.6574, 0.1343, 0.5091], ["O", 0.8933, 0.9907, 0.3518], ["O", 0.6179, 0.3777, 0.7144], ["Si", 0.7514, 0.9809, 0.3341], ["O", 0.2843, 0.4144, 0.4495], ["Si", 0.9859, 0.7593, 0.3939], ["O", 0.9438, 0.2154, 0.8155], ["O", 0.5046, 0.4017, 0.2968], ["O", 0.7622, 0.6296, 0.6648], ["Si", 0.6378, 0.6442, 0.5395], ["O", 0.7273, 0.3707, 0.4612], ["Si", 0.0026, 0.4895, 0.2708], ["O", 0.8091, 0.3173, 0.7652], ["Si", 0.9088, 0.4888, 0.7502], ["O", 0.8311, 0.5809, 0.755], ["O", 0.4896, 0.3712, 0.4354], ["O", 0.8311, 0.3172, 0.8817], ["O", 0.7465, 0.1173, 0.3494], ["Si", 0.5032, 0.7581, 0.4091], ["O", 0.2639, 0.9889, 0.8303], ["O", 0.883, 0.6178, 0.4248], ["Zr", 0.2458, 0.7685, 0.3391], ["O", 0.0703, 0.4863, 0.219], ["O", 0.0557, 0.1805, 0.4149], ["O", 0.0443, 0.1624, 0.5983], ["Si", 0.9454, 0.0139, 0.4084], ["O", 0.4187, 0.2036, 0.3637], ["Si", 0.5371, 0.792, 0.2967], ["O", 0.6743, 0.1686, 0.6728], ["Zr", 0.2567, 0.6253, 0.7971], ["O", 0.4201, 0.5646, 0.6628], ["O", 0.8469, 0.0824, 0.9001], ["O", 0.8171, 0.2068, 0.5858], ["O", 0.1161, 0.2321, 0.5106], ["Si", 0.7701, 0.9432, 0.7093], ["Si", 0.8793, 0.2102, 0.7627], ["Si", 0.89, 0.6921, 0.2818], ["O", 0.7218, 0.7619, 0.4984], ["O", 0.5164, 0.5168, 0.5074], ["O", 0.7591, 0.6304, 0.5685], ["Si", 0.3612, 0.9272, 0.8087], ["O", 0.9227, 0.7307, 0.3388], ["O", 0.4186, 0.8301, 0.2918], ["O", 0.0802, 0.3098, 0.8964], ["O", 0.981, 0.2682, 0.7165], ["Si", 0.783, 0.4556, 0.4105], ["O", 0.4691, 0.1763, 0.6236], ["O", 0.7654, 0.0454, 0.7506], ["O", 0.5253, 0.4994, 0.2091], ["O", 0.9211, 0.8708, 0.6141], ["Si", 0.7908, 0.2759, 0.3325], ["Si", 0.0434, 0.5816, 0.6481], ["Si", 0.2276, 0.3482, 0.8688], ["O", 0.7248, 0.9636, 0.5389], ["O", 0.5454, 0.2838, 0.5347], ["O", 0.4981, 0.4192, 0.6062], ["O", 0.1261, 0.5867, 0.3078], ["Si", 0.1695, 0.9232, 0.2501], ["O", 0.6157, 0.8198, 0.6952], ["O", 0.248, 0.4594, 0.8269], ["O", 0.513, 0.0537, 0.7936], ["O", 0.8227, 0.9913, 0.4455], ["Si", 0.0499, 0.9653, 0.7228], ["O", 0.3554, 0.4228, 0.9076], ["O", 0.7305, 0.654, 0.2707], ["H", 0.0086, 0.4244, 0.1943], ["H", 0.1722, 0.1293, 0.2481], ["H", 0.3065, 0.842, 0.2249], ["H", 0.4505, 0.4052, 0.2022], ["H", 0.7095, 0.3482, 0.8562], ["H", 0.4384, 0.417, 0.9008], ["H", 0.7571, 0.0532, 0.9161], ["H", 0.9096, 0.0784, 0.9248]]}, "definitions": "The barrier for holes is the channel's valence edge less the insulator's, and that for electrons is the insulator's conduction edge less the channel's. By our own rule, the glass's valence edge passes over one filled level for every 20 anions, which in oxides usually puts it 0.2 to 0.7 eV under the highest, and with nitrogen can put it further. Its conduction edge passes over up to as many empty levels that are spread over fewer than ten atoms.", "run_times": ["r²SCAN and HSE06 on the channel in our DFT code, 2 runs (3 to 12 atoms): 22 to 28 s each on 16 vCPUs (AMD EPYC, Intel Xeon).", "melt, quench and vibrations of the glass with PET-MAD, 6 runs (114 atoms): 2,374 to 2,482 s each on 4 vCPUs (AMD EPYC).", "r²SCAN relaxation of the glass in our DFT code, 6 runs (114 atoms): 124 to 277 s each on 16 vCPUs (AMD EPYC, Intel Xeon).", "levels of the glass in our DFT code, once with HSE06 and twice with dielectric-dependent PBE0, 6 runs (114 atoms): 188 to 464 s each on 16 vCPUs (AMD EPYC, Intel Xeon).", "melt and quench of the film with PET-MAD, 16 runs (135 atoms): 1,825 to 2,632 s each on 4 vCPUs (AMD EPYC).", "relaxation of the sheet on the film with PET-MAD and D3, 16 runs (171 atoms): 343 to 940 s each on 4 vCPUs (AMD EPYC).", "r²SCAN+rVV10 relaxation of the stack in our DFT code, 16 runs (171 atoms): 66 to 147 s each on 16 vCPUs (AMD EPYC, Intel Xeon)."]}